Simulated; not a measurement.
{"material": "amorphous SiO₂/largely crystalline HfO₂ with an oxide layer of 50% Be and 50% Ga", "family": "dipole layers between amorphous silica and largely crystalline hafnia", "design": {"dopant": "Be", "codopant": "Ga", "share": 50}, "added_cations_1e14_per_cm2": {"Be": 3.63, "Ga": 3.63}, "method": "Learned potentials made this structure. NEP89 quenched the two films, and PET-MAD relaxed them, and then, with every mass set to 25 u, melted the middle of the stack at 5000 K, held it at 3200 K for 4.5 ps, cooled it to 1400 K in 9 ps and then to 100 K, and relaxed it. r²SCAN at 500 eV (PAW, Γ point, dipole correction) then relaxed it for up to 12 steps, towards 0.12 eV/Å. Atoms tagged 0 stayed where the potentials put them, and those tagged 2 moved as one body. The undoped stacks' and crystalline oxides' values were calculated beforehand in the DFT code, with the same PAW files. A threshold shift is the vacuum step of a blank, which is the same stack with a layer of HfO₂, less this stack's.", "check_against_measurements": "This method missed its check: for six elements, differences between mean shifts were 0.32 V off, where 0.25 was allowed and predicting no change gives 0.44. That supports a large change's direction, and not its size. The other quantities are unchecked. No measured shift was compared for Be. No measured shift was compared for Ga.", "limits": "There is no silicon channel, gate metal or fixed charge, and the layer was put at the interface by hand. The potentials have no explicit long-range electrostatics. PET-MAD's energies favour large dipoles more than r²SCAN's do, so it probably exaggerates differences between layers. The slab's free faces can set its gap. The melt's height is fixed by an assumed volume for each oxide, which the added thickness mostly repeats.", "note": "This is one small glass. Its step scatters from glass to glass by 0.6 to 1.2 V, depending on the layer, so only the mean of many is a prediction. A state's shares are as the DFT code divides it among the atoms, and another division would give other shares.", "zero_of_the_shifts": "The blank only adds HfO₂ to HfO₂, which should shift nothing, yet its vacuum step lies 0.26 ± 0.05 V from that of the stack with no layer, for an unknown cause. So the zero of these shifts is unsure by about that much, and those from the blank were mostly more negative than the measured ones.", "threshold_shift_of_all_cells_V": {"mean": 0.03, "standard_error": 0.076, "cells": 126, "mean_from_the_stack_with_no_layer": 0.293}, "r2SCAN": {"vacuum_step_hafnia_less_silica_eV": -1.354, "slab_gap_eV": 3.796, "highest_filled_state_shares": {"O": 0.94, "Si": 0.0, "Hf": 0.06, "Ga": 0.0, "Be": 0.0}, "lowest_empty_state_shares": {"O": 0.55, "Si": 0.05, "Hf": 0.1, "Ga": 0.26, "Be": 0.03}, "threshold_shift_V": -0.542, "largest_force_left_eV_per_angstrom": 0.291, "dopants": {"Be": {"effective_coordination_number": 3.02, "oxygen_bond_angstrom": 1.554, "share_of_its_oxygens_on_Si": 0.54, "share_of_its_oxygens_on_Hf": 0.46}, "Ga": {"effective_coordination_number": 4.14, "oxygen_bond_angstrom": 1.884, "share_of_its_oxygens_on_Si": 0.6, "share_of_its_oxygens_on_Hf": 0.53}}, "Si_O_Si_bridges": 40, "oxygens_on_one_Si": 16, "O_O_bonds": 0}, "structure_from_the_learned_potentials": {"cell_angstrom": [10.5, 10.5, 28.0], "elements": "O O O O Si Si O Si Si Si Si O O Si O O O O Si O O O Si O O O Si Si O Si Si Si Si O O O O Si O O O Si O Si O O O O Si O O O O O O Si Si O Si O O O O O Si O O O O Si O O Hf O O O O O O O O O O O O O O Hf O Hf O Hf O O Hf O O O O O Hf Hf O Hf O O O O O Hf O Hf Hf Hf O Hf O Hf O Hf O O O O O O Hf Hf Hf O Hf O O O Hf Hf Hf O O O O Hf Hf O Ga Be Be Ga O O O Be O O O Ga O O Ga O O Be", "tags": "111001101011111101001001001001000101011101111011100000110100111010100101112111121122211222112212121121212222222112221212121211122212112121121112111111111111111111", "positions_angstrom": [[1.28, 3.3, 10.68], [9.815, 6.542, 12.225], [7.934, 4.962, 13.04], [1.158, 9.436, 7.246], [10.282, 9.322, 8.052], [5.158, 4.632, 12.52], [4.029, 10.111, 10.732], [3.871, 9.848, 6.56], [0.458, 4.385, 15.351], [7.702, 5.45, 6.511], [3.522, 0.358, 9.385], [3.917, 7.456, 10.494], [1.388, 6.013, 10.901], [8.036, 7.936, 14.787], [3.988, 8.496, 12.92], [1.623, 4.233, 16.549], [6.388, 6.367, 6.312], [0.091, 0.781, 11.339], [8.786, 3.986, 8.904], [4.925, 8.612, 6.39], [10.233, 4.637, 9.186], [4.45, 1.598, 8.881], [5.206, 7.167, 7.073], [8.741, 9.284, 11.284], [5.641, 7.363, 8.638], [8.546, 9.056, 5.472], [2.968, 7.915, 14.068], [4.771, 2.083, 7.368], [7.656, 3.997, 5.777], [1.189, 4.742, 9.892], [1.164, 9.407, 5.634], [3.706, 4.853, 7.968], [9.131, 0.048, 5.875], [4.739, 5.006, 9.217], [3.899, 6.18, 7.033], [8.036, 3.808, 10.34], [9.299, 10.493, 7.505], [7.783, 3.673, 11.932], [9.595, 8.195, 14.76], [3.626, 4.232, 12.539], [9.624, 7.906, 7.591], [10.291, 9.708, 11.085], [1.724, 7.107, 13.399], [7.382, 9.082, 12.092], [6.099, 8.616, 11.236], [0.422, 7.996, 5.226], [2.097, 1.009, 9.747], [5.604, 5.816, 11.43], [5.062, 6.428, 9.943], [3.931, 3.467, 7.136], [6.352, 2.299, 7.236], [4.395, 0.877, 6.325], [0.125, 0.099, 5.168], [2.744, 9.601, 5.375], [6.148, 7.829, 17.338], [1.426, 1.706, 11.05], [9.46, 7.758, 5.956], [0.806, 8.666, 11.777], [7.792, 2.586, 6.582], [8.871, 6.288, 5.736], [6.193, 3.393, 12.206], [8.844, 2.615, 12.467], [7.618, 7.766, 13.146], [8.246, 1.367, 5.593], [4.464, 8.704, 11.38], [8.867, 2.793, 7.794], [2.277, 1.638, 12.413], [2.251, 5.004, 8.667], [7.91, 5.144, 8.117], [0.801, 7.042, 12.046], [3.472, 9.816, 8.148], [0.099, 9.408, 9.559], [1.958, 2.274, 17.152], [3.356, 7.858, 17.384], [1.521, 9.549, 22.829], [0.789, 6.194, 18.68], [2.629, 9.289, 14.989], [5.793, 2.656, 18.537], [7.203, 9.214, 15.387], [6.764, 6.05, 22.832], [3.302, 5.967, 19.108], [0.961, 7.819, 16.697], [1.836, 7.798, 21.012], [9.579, 9.554, 22.779], [9.575, 6.058, 22.786], [9.19, 0.591, 14.58], [7.382, 2.635, 14.978], [5.616, 0.801, 22.4], [4.366, 4.308, 20.819], [8.208, 6.054, 21.31], [5.768, 9.663, 18.934], [4.728, 7.802, 18.786], [4.366, 0.801, 20.814], [7.091, 4.303, 21.016], [7.415, 6.267, 17.564], [7.09, 0.802, 21.016], [7.214, 4.384, 16.783], [4.322, 6.061, 22.777], [8.528, 6.211, 19.174], [9.927, 3.15, 15.661], [5.62, 4.302, 22.403], [4.644, 0.822, 18.623], [7.09, 7.802, 21.018], [4.64, 4.379, 18.67], [1.839, 0.801, 21.012], [9.618, 0.802, 20.826], [9.578, 2.552, 22.78], [6.764, 9.552, 22.832], [1.836, 4.305, 21.006], [2.954, 9.55, 21.296], [4.323, 9.553, 22.769], [9.93, 0.756, 18.802], [2.048, 9.444, 17.35], [0.373, 0.8, 22.407], [9.617, 4.305, 20.827], [5.615, 7.802, 22.404], [10.334, 5.805, 15.672], [0.374, 4.301, 22.407], [8.707, 7.903, 17.258], [0.371, 7.799, 22.41], [0.575, 9.483, 18.768], [1.52, 6.047, 22.83], [8.484, 9.586, 19.217], [1.52, 2.554, 22.823], [3.237, 9.685, 19.125], [8.776, 0.622, 17.073], [6.802, 0.617, 14.65], [2.956, 6.052, 21.298], [8.206, 9.552, 21.308], [4.323, 2.553, 22.768], [7.449, 2.43, 17.384], [6.764, 2.552, 22.827], [7.046, 10.418, 12.862], [3.371, 0.617, 16.987], [8.208, 2.552, 21.306], [10.021, 7.657, 18.793], [2.955, 2.554, 21.294], [6.252, 0.758, 16.928], [0.649, 2.237, 18.565], [9.618, 7.799, 20.826], [3.524, 6.756, 15.051], [2.172, 6.158, 17.325], [7.313, 9.506, 17.572], [4.365, 7.801, 20.816], [3.299, 0.521, 14.89], [8.479, 6.398, 12.733], [9.876, 0.443, 15.921], [7.138, 4.618, 14.842], [1.005, 4.175, 13.86], [8.416, 2.263, 19.068], [2.535, 2.18, 15.055], [4.377, 5.544, 15.33], [4.16, 4.958, 16.787], [4.94, 0.77, 14.332], [3.278, 2.605, 18.786], [9.219, 2.333, 14.174], [0.805, 0.5, 16.577], [5.864, 5.946, 18.9], [2.448, 3.145, 13.412], [7.533, 6.472, 15.36], [5.413, 4.996, 14.194], [10.462, 7.32, 15.611]]}, "structure_after_r2SCAN": {"cell_angstrom": [10.5, 10.5, 28.0], "elements": "O O O O Si Si O Si Si Si Si O O Si O O O O Si O O O Si O O O Si Si O Si Si Si Si O O O O Si O O O Si O Si O O O O Si O O O O O O Si Si O Si O O O O O Si O O O O Si O O Hf O O O O O O O O O O O O O O Hf O Hf O Hf O O Hf O O O O O Hf Hf O Hf O O O O O Hf O Hf Hf Hf O Hf O Hf O Hf O O O O O O Hf Hf Hf O Hf O O O Hf Hf Hf O O O O Hf Hf O Ga Be Be Ga O O O Be O O O Ga O O Ga O O Be", "tags": "111001101011111101001001001001000101011101111011100000110100111010100101112111121122211222112212121121212222222112221212121211122212112121121112111111111111111111", "positions_angstrom": [[1.288, 3.365, 10.702], [10.018, 6.46, 12.388], [7.947, 5.067, 12.864], [1.158, 9.436, 7.246], [10.282, 9.322, 8.052], [5.226, 4.683, 12.492], [4.048, 10.137, 10.727], [3.871, 9.848, 6.56], [0.523, 4.521, 15.59], [7.702, 5.45, 6.511], [3.522, 0.366, 9.378], [3.972, 7.49, 10.507], [1.431, 6.09, 10.852], [8.416, 8.11, 14.569], [4.234, 8.54, 12.909], [1.913, 4.399, 16.463], [6.388, 6.367, 6.312], [0.098, 0.819, 11.274], [8.786, 3.986, 8.904], [4.925, 8.612, 6.39], [10.215, 4.665, 9.22], [4.45, 1.598, 8.881], [5.206, 7.167, 7.073], [8.806, 9.273, 10.969], [5.641, 7.363, 8.638], [8.546, 9.056, 5.472], [3.177, 8.008, 14.033], [4.771, 2.083, 7.368], [7.656, 3.997, 5.777], [1.189, 4.793, 9.888], [1.164, 9.407, 5.634], [3.706, 4.853, 7.968], [9.131, 0.048, 5.875], [4.729, 5.009, 9.221], [3.899, 6.18, 7.033], [7.984, 3.763, 10.285], [9.299, 10.493, 7.505], [7.806, 3.697, 11.886], [9.982, 8.324, 14.556], [3.664, 4.353, 12.586], [9.624, 7.906, 7.591], [10.359, 9.742, 10.994], [1.981, 7.196, 13.296], [7.533, 9.174, 11.922], [6.194, 8.72, 11.161], [0.422, 7.996, 5.226], [2.124, 1.063, 9.754], [5.662, 5.841, 11.384], [5.073, 6.433, 9.925], [3.931, 3.467, 7.136], [6.352, 2.299, 7.236], [4.395, 0.877, 6.325], [0.125, 0.099, 5.168], [2.744, 9.601, 5.375], [6.729, 8.027, 17.166], [1.426, 1.763, 11.033], [9.46, 7.758, 5.956], [0.794, 8.714, 11.799], [7.792, 2.586, 6.582], [8.871, 6.288, 5.736], [6.215, 3.405, 12.189], [8.932, 2.726, 12.431], [7.866, 7.892, 12.978], [8.246, 1.367, 5.593], [4.57, 8.748, 11.34], [8.867, 2.793, 7.794], [2.254, 1.718, 12.414], [2.251, 5.004, 8.667], [7.91, 5.144, 8.117], [0.922, 7.101, 12.059], [3.472, 9.816, 8.148], [0.305, 9.419, 9.51], [2.562, 2.518, 17.091], [3.873, 8.04, 17.224], [2.158, 9.744, 22.634], [1.365, 6.385, 18.625], [2.959, 9.428, 14.925], [6.407, 2.823, 18.421], [7.673, 9.428, 15.198], [7.401, 6.246, 22.637], [3.912, 6.163, 18.934], [1.393, 7.998, 16.636], [2.473, 7.993, 20.818], [10.216, 9.749, 22.585], [10.212, 6.253, 22.592], [9.728, 0.953, 14.444], [7.691, 2.865, 14.824], [6.253, 0.996, 22.206], [5.003, 4.503, 20.624], [8.845, 6.249, 21.115], [6.376, 9.866, 18.751], [5.289, 8.018, 18.596], [5.003, 0.996, 20.62], [7.728, 4.498, 20.822], [7.963, 6.449, 17.367], [7.728, 0.997, 20.821], [7.394, 4.603, 16.678], [4.959, 6.256, 22.583], [9.103, 6.431, 18.961], [9.898, 3.411, 16.004], [6.257, 4.497, 22.209], [5.274, 1.027, 18.439], [7.727, 7.998, 20.824], [5.296, 4.558, 18.49], [2.476, 0.996, 20.817], [10.255, 0.997, 20.631], [10.215, 2.747, 22.586], [7.402, 9.748, 22.637], [2.473, 4.5, 20.812], [3.591, 9.745, 21.101], [4.96, 9.748, 22.574], [10.517, 0.955, 18.598], [2.573, 9.626, 17.234], [1.01, 0.995, 22.212], [10.254, 4.5, 20.632], [6.252, 7.997, 22.21], [10.526, 5.998, 15.76], [1.011, 4.496, 22.213], [9.314, 8.066, 16.984], [1.008, 7.994, 22.216], [1.167, 9.688, 18.673], [2.157, 6.242, 22.636], [9.088, 9.734, 19.005], [2.158, 2.749, 22.629], [3.857, 9.855, 18.942], [9.322, 0.772, 16.902], [7.231, 0.836, 14.459], [3.593, 6.247, 21.104], [8.843, 9.748, 21.114], [4.96, 2.748, 22.574], [8.059, 2.658, 17.171], [7.402, 2.747, 22.633], [7.416, 10.541, 12.694], [3.912, 0.8, 16.836], [8.845, 2.747, 21.112], [10.6, 7.858, 18.608], [3.592, 2.749, 21.099], [6.826, 0.971, 16.752], [1.294, 2.413, 18.511], [10.255, 7.994, 20.631], [3.671, 6.808, 15.025], [2.698, 6.331, 17.228], [7.889, 9.712, 17.374], [5.002, 7.996, 20.622], [3.711, 0.659, 14.82], [8.599, 6.442, 12.612], [10.414, 0.703, 15.761], [7.33, 4.781, 14.731], [0.812, 3.894, 14.052], [9.027, 2.458, 18.861], [3.006, 2.36, 14.963], [4.583, 5.612, 15.223], [4.466, 5.008, 16.661], [5.354, 0.812, 14.23], [3.904, 2.795, 18.657], [9.7, 2.702, 14.076], [1.321, 0.745, 16.49], [6.439, 6.172, 18.722], [2.501, 3.214, 13.398], [7.89, 6.64, 15.151], [5.579, 5.112, 14.11], [10.587, 7.579, 15.772]]}, "run_times": ["melt and quench of 2 cells with the learned potential PET-MAD, 64 runs (162 atoms): 2,162 to 5,181 s each on 4 vCPUs (AMD EPYC, Intel Xeon).", "r²SCAN relaxation, 127 runs (162 atoms): 99 to 544 s each on 16 vCPUs (AMD EPYC, Intel Xeon).", "HSE06 single point, 4 runs (162 atoms): 390 to 727 s each on 16 vCPUs (AMD EPYC, Intel Xeon)."]}